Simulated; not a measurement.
{"material": "LaPdSn2", "space_group": "Cmcm (63)", "method": "Plane-wave PAW DFT in our DFT code, on a perfect, fully ordered crystal, which may really be disordered, or stable only at another pressure or temperature. The main method, r²SCAN, relaxed it at 0 K within its space group, and searched its primitive cell for a lower electronic or magnetic state. Its Fermi surface is in r²SCAN, PBEsol, LAK (the meta-GGA of Lebeda, Aschebrock and Kümmel), HSE06 and r²SCAN with spin–orbit coupling, all from that structure and any moments, with no further search. Spin–orbit coupling is left out unless it's named. The interpolated bands were cut into sheets at a row of energies, for a thermal mean at 295 K, and Chambers's formula was summed over the electrons' semiclassical orbits on them, without magnetic breakdown. Except in any section on phonons, the scattering isn't calculated. Every state is assumed to have either the same mean free path λ or the same relaxation time, whose size then cancels from the weak-field Hall coefficient. In r²SCAN with spin–orbit coupling the sheets are the program's coarser ones, since the run with the usual ones failed. The Hall tensors for assumed scattering in r²SCAN with spin–orbit coupling, at 295 K, and any bands' parts of them, come instead from further runs, in which our own code summed the weak-field limit of Chambers's formula over the sheets' triangles, with no orbits. Those sheets were cut at the usual accuracy, though in r²SCAN with spin–orbit coupling without the program's optional refinement.", "definitions": "The Hall tensor R is that of E = (R B) × J, and is negative for electrons. Its mean is a third of its trace. The Hall density is 1/|eR|, from that mean, and counts the carriers only for a single round pocket. ρλ is the resistivity times an equal path, and its mean is that of the mean conductivity. The Hall mobility is the size of the mean R over the mean resistivity, so in an anisotropic metal it mixes directions. It's left out where the anisotropy is extreme, or puts it above the mobility for every choice of axes. The ballistic conductance is per area of the named plane. x lies along a, y in the plane of a and b, and z at right angles to both.", "tests": "Our tests, as shares of a Hall tensor's largest component (or of 0.5e-10 m³/C, if that is more), for assumed scattering: in the main method, finer meshes and sheets moved about 4,000 metals' tensors at 0 K by a median 0.3%, about one in 100 by over 10%, and the worst by 56%. Our own sum over the triangles stands in for the orbits where the usual sheets failed, where ρλ differs over tenfold between directions, or where the tensors at 0 and 295 K lie very far apart. In PBEsol, VASP with BoltzTraP2 repeated 131 cells of up to 8 atoms within a median 2.5% for equal paths and 5% for equal times, though a tenth were over about 20% off, and the worst 73%. The finer settings moved the mean transverse magnetoresistance at 100 T nm by a median 0.3% of itself and up to 20%, where it's over 0.001%. HSE06's k-mesh is twice as coarse as the others', and neither it nor the phonons' meshes were tested.", "lab_check": "Our Hall coefficients missed their lab check, which was fixed beforehand for equal paths. In 15 nonmagnetic compounds at room temperature, two of them silicides and none an aluminide, the main method's differed from the measured ones by a median 59%, with one sign wrong, and 5 of 14 elements' signs were wrong too. For equal times the compounds' differed by 57%, with no sign wrong. With the phonons' own scattering they differed by 39%, with no sign wrong, in the 14 that gave a value. Most of the measurements are of films or were read off figures, and three doubtful ones were left out. Other studies of three of our worst misses, which we looked for only afterwards, differ from those used by up to tenfold and lie nearer to ours, so these figures may overstate our errors up to twofold.", "series": ["Crystals in Cmcm with 2 La, 2+2 Sn and 2 X in the primitive cell: Hall coefficients"], "doubts": ["Some of these results are doubtful; see the notes after them."], "with_the_phonons'_scattering": "Its phonons weren't calculated, so its stability is unchecked too.", "Hall_coefficient_at_295_K_for_assumed_scattering_1e-10_m3_C": {"r²SCAN": {"equal_mean_free_paths": {"field along a": 7.59, "field along b": 1.62, "field along c": -0.172, "mean": 3.01}, "equal_relaxation_times": {"field along a": 7.17, "field along b": 1.02, "field along c": 1.32, "mean": 3.17}}, "PBEsol": {"equal_mean_free_paths": {"field along a": 7.39, "field along b": 1.66, "field along c": -0.118, "mean": 2.98}, "equal_relaxation_times": {"field along a": 7.61, "field along b": 1.3, "field along c": 1.92, "mean": 3.61}}, "LAK": {"equal_mean_free_paths": {"field along a": 8.38, "field along b": 1.79, "field along c": -0.495, "mean": 3.23}, "equal_relaxation_times": {"field along a": 7.52, "field along b": 0.555, "field along c": 0.589, "mean": 2.89}}, "HSE06": {"equal_mean_free_paths": {"field along a": 8.39, "field along b": 1.76, "field along c": -0.163, "mean": 3.33}, "equal_relaxation_times": {"field along a": 7.63, "field along b": 0.041, "field along c": 0.532, "mean": 2.74}}, "r²SCAN with spin–orbit coupling": {"equal_mean_free_paths": {"field along a": 7.59, "field along b": 1.49, "field along c": -0.229, "mean": 2.95}, "equal_relaxation_times": {"field along a": 7.05, "field along b": 0.553, "field along c": 1.28, "mean": 2.96}}}, "its_mean_for_equal_paths": {"sign": "All 5 methods with a value have it positive, though they share that assumption.", "range_across_methods_1e-10_m3_C": 0.38, "as_percent_of_their_mean_size": 12.0}, "from_that_mean": {"r²SCAN": {"sign": "as of holes", "Hall_density_1e22_per_cm3": 2.07, "Hall_density_per_atom": 0.526, "Hall_mobility_for_each_nm_of_path_cm2_V_s": 1.57}, "PBEsol": {"sign": "as of holes", "Hall_density_1e22_per_cm3": 2.1, "Hall_density_per_atom": 0.532, "Hall_mobility_for_each_nm_of_path_cm2_V_s": 1.59}, "LAK": {"sign": "as of holes", "Hall_density_1e22_per_cm3": 1.94, "Hall_density_per_atom": 0.491, "Hall_mobility_for_each_nm_of_path_cm2_V_s": 1.68}, "HSE06": {"sign": "as of holes", "Hall_density_1e22_per_cm3": 1.88, "Hall_density_per_atom": 0.476, "Hall_mobility_for_each_nm_of_path_cm2_V_s": 1.73}, "r²SCAN with spin–orbit coupling": {"sign": "as of holes", "Hall_density_1e22_per_cm3": 2.12, "Hall_density_per_atom": 0.537, "Hall_mobility_for_each_nm_of_path_cm2_V_s": 1.51}}, "by_band_in_r²SCAN_for_equal_paths": {"about": "The bands near the Fermi level, upwards in energy, but for those with next to no part. Two that a screw axis sticks together on a face of the zone count as one.", "bands": [{"percent_of_the_conductivity": 31.6, "part_of_the_mean_Hall_coefficient_1e-10_m3_C": 4.12}, {"percent_of_the_conductivity": 68.4, "part_of_the_mean_Hall_coefficient_1e-10_m3_C": -1.1}]}, "magnetoresistance": {"about": "The rise of the resistivity in a field, in % and to no finer than 0.001, for equal paths. It depends only on the field times the path. A mean is over fields and currents along x, y and z. These values have no lab check.", "transverse_mean": {"r²SCAN": {"100 T nm": 2.3, "1000 T nm": 58.0}, "PBEsol": {"100 T nm": 2.7, "1000 T nm": 63.0}, "LAK": {"100 T nm": 2.3, "1000 T nm": 56.0}, "HSE06": {"100 T nm": 2.4, "1000 T nm": 56.0}, "r²SCAN with spin–orbit coupling": {"100 T nm": 2.0, "1000 T nm": 57.0}}, "longitudinal_mean": {"r²SCAN": {"100 T nm": 1.0, "1000 T nm": 20.0}, "PBEsol": {"100 T nm": 1.2, "1000 T nm": 22.0}, "LAK": {"100 T nm": 1.1, "1000 T nm": 20.0}, "HSE06": {"100 T nm": 1.1, "1000 T nm": 20.0}, "r²SCAN with spin–orbit coupling": {"100 T nm": 0.88, "1000 T nm": 19.0}}, "in_r²SCAN_at_100_T_nm": {"field along x": {"current along x": 0.59, "current along y": 4.1, "current along z": 1.6}, "field along y": {"current along x": 1.4, "current along y": 1.8, "current along z": 2.1}, "field along z": {"current along x": 0.9, "current along y": 3.4, "current along z": 0.7}}}, "Fermi_surface": {"r²SCAN": {"rho_lambda_1e-16_ohm_m2": {"along a": 16.8, "along b": 32.3, "along c": 15.3, "mean": 19.2}, "mean_speed_1e5_m_s": 6.7, "ballistic_conductance_1e15_S_m2": {"(001)": 0.456, "(100)": 0.422, "(010)": 0.275, "(110)": 0.418, "(101)": 0.428, "(011)": 0.449, "(111)": 0.425}}, "PBEsol": {"rho_lambda_1e-16_ohm_m2": {"along a": 16.4, "along b": 30.9, "along c": 15.0, "mean": 18.8}, "mean_speed_1e5_m_s": 6.05, "ballistic_conductance_1e15_S_m2": {"(001)": 0.467, "(100)": 0.431, "(010)": 0.286, "(110)": 0.428, "(101)": 0.437, "(011)": 0.46, "(111)": 0.435}}, "LAK": {"rho_lambda_1e-16_ohm_m2": {"along a": 16.6, "along b": 30.7, "along c": 15.7, "mean": 19.2}, "mean_speed_1e5_m_s": 6.74, "ballistic_conductance_1e15_S_m2": {"(001)": 0.448, "(100)": 0.424, "(010)": 0.284, "(110)": 0.421, "(101)": 0.424, "(011)": 0.443, "(111)": 0.422}}, "HSE06": {"rho_lambda_1e-16_ohm_m2": {"along a": 17.0, "along b": 30.2, "along c": 15.7, "mean": 19.3}, "mean_speed_1e5_m_s": 7.67, "ballistic_conductance_1e15_S_m2": {"(001)": 0.45, "(100)": 0.418, "(010)": 0.286, "(110)": 0.416, "(101)": 0.422, "(011)": 0.444, "(111)": 0.42}}, "r²SCAN with spin–orbit coupling": {"rho_lambda_1e-16_ohm_m2": {"along a": 16.8, "along b": 33.4, "along c": 15.6, "mean": 19.5}, "mean_speed_1e5_m_s": 6.58, "ballistic_conductance_1e15_S_m2": {"(001)": 0.449, "(100)": 0.42, "(010)": 0.268, "(110)": 0.416, "(101)": 0.423, "(011)": 0.442, "(111)": 0.42}}}, "at_0_K": {"Hall_coefficient_1e-10_m3_C": {"r²SCAN": {"equal_mean_free_paths": {"field along a": 7.46, "field along b": 1.57, "field along c": -0.204, "mean": 2.94}, "equal_relaxation_times": {"field along a": 7.0, "field along b": 1.03, "field along c": 1.11, "mean": 3.05}}}, "largest_change_of_a_component_with_finer_meshes_and_sheets_in_r²SCAN": {"equal_mean_free_paths": {"1e-10_m3_C": 0.024, "percent_of_the_largest_component": 0.3}, "equal_relaxation_times": {"1e-10_m3_C": 0.015, "percent_of_the_largest_component": 0.2}}}, "copper_calculated_likewise": {"Hall_coefficient_at_295_K_1e-10_m3_C": {"with_the_phonons'_scattering": {"r²SCAN": -0.399, "PBEsol": -0.389, "RPBE": -0.477}, "equal_mean_free_paths": {"r²SCAN": -0.357, "PBEsol": -0.358, "LAK": -0.35, "HSE06": -0.375}, "equal_relaxation_times": {"r²SCAN": -0.452, "PBEsol": -0.453, "LAK": -0.444, "HSE06": -0.472}}, "transverse_magnetoresistance_at_100_T_nm_percent": {"r²SCAN": 0.027, "PBEsol": 0.027, "LAK": 0.027, "HSE06": 0.028}}, "structure_in_r²SCAN": {"conventional_cell": {"lengths_A": [4.5545, 19.1896, 4.6466], "angles_deg": [90.0, 90.0, 90.0]}, "primitive_vectors_A": [[2.2773, -9.5948, 0.0], [2.2773, 9.5948, 0.0], [0.0, 0.0, 4.6466]], "fractional_sites": [["La", 0.8916, 0.1084, 0.25], ["La", 0.1084, 0.8916, 0.75], ["Pd", 0.6771, 0.3229, 0.25], ["Pd", 0.3229, 0.6771, 0.75], ["Sn", 0.5418, 0.4582, 0.25], ["Sn", 0.4582, 0.5418, 0.75], ["Sn", 0.2515, 0.7485, 0.25], ["Sn", 0.7485, 0.2515, 0.75]]}, "notes_on_the_results": {"doubts": ["In HSE06 the program warned of a possible lower state, with a gap or unpaired spins, though true metals can get that warning too. None was searched for.", "For a field along at least one axis, the Hall coefficient's sign depends on the scattering.", "In r²SCAN its ρλ differs 2.1-fold between directions, so a polycrystal's Hall coefficient can lie far from this mean."]}, "run_times": ["r²SCAN relaxation of the crystal, with a search for lower electronic states, in our DFT code (8 atoms): 218 s on 32 vCPUs (AMD EPYC).", "r²SCAN Fermi sheets at 295 K, with their orbits in a magnetic field, in our DFT code (8 atoms): 208 s on 16 vCPUs (AMD EPYC).", "r²SCAN Fermi sheets at 0 K, with their orbits in a magnetic field, in our DFT code, 2 runs (8 atoms): 31 to 75 s each on 16 vCPUs (AMD EPYC).", "PBEsol Fermi sheets at 295 K, with their orbits in a magnetic field, in our DFT code (8 atoms): 377 s on 16 vCPUs (Intel Xeon).", "LAK Fermi sheets at 295 K, with their orbits in a magnetic field, in our DFT code (8 atoms): 197 s on 16 vCPUs (AMD EPYC).", "HSE06 Fermi sheets at 295 K, with their orbits in a magnetic field, in our DFT code (8 atoms): 239 s on 16 vCPUs (AMD EPYC).", "r²SCAN with spin–orbit coupling Fermi sheets at 295 K, with their orbits in a magnetic field, in our DFT code, in which at least one calculation stopped for want of memory: 218 s on 16 vCPUs (AMD EPYC).", "r²SCAN with spin–orbit coupling Fermi sheets at 295 K, with their orbits in a magnetic field, in our DFT code (8 atoms): 151 s on 16 vCPUs (Intel Xeon).", "r²SCAN with spin–orbit coupling Fermi sheets at 295 K, for the sum over their triangles, in our DFT code (8 atoms): 151 s on 16 vCPUs (AMD EPYC)."]}